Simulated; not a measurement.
{"formula": "La4Cd3Tl", "space_group": "R-3m", "property": "electric field gradients and quadrupole couplings", "method": {"name": "r²SCAN", "program": "dft", "known_error": "In our tests on 74 crystals, none a known magnet or with a U, 83 quadrupole couplings lay typically 10% from the measured ones, but small ones can be far off, and in four salts with nearly degenerate d orbitals Fe's Mössbauer splittings were mostly 1.6 to 3 times too large."}, "notes": ["The gradients are for atoms at rest. Vzz is the tensor's principal value of largest size. A coupling is the size of eQVzz/h, for the isotope's tabulated quadrupole moment Q (Stone, IAEA, INDC(NDS)-0833, 2021). A site's number counts its element's sites in the structure's order.", "Spin–orbit coupling is left out, which can move the gradients at and beside Tl. In our tests it moved some heavy elements' by next to nothing, and Bi's in Bi₂Se₃ by over half.", "We haven't compared a gradient at Tl with measurement, so the known error doesn't cover it.", "The gradients are those of the magnetic state, whose order, uneven filling of the orbitals or slight distortion can give a site a gradient or an asymmetry that the structure's symmetry forbids. Where it makes a site's atoms differ, the largest is given. An NQR line leaves out the hyperfine field of that order, which would split it."], "caution": "Some of these results are doubtful; see the notes after them.", "structure": {"cell": {"a": 5.578, "c": 27.349}, "sites": [["La", "6c", 0, 0, 0.1247], ["La", "6c", 0, 0, 0.3748], ["Cd", "3a", 0, 0, 0], ["Cd", "6c", 0, 0, 0.2518], ["Tl", "3b", 0, 0, 0.5]], "relaxed_in": "r²SCAN", "starting_structure": "a calculated one from the Alexandria database"}, "values": {"sites": {"La1": {"Vzz_1e21_V_per_m2": 0.3, "asymmetry": 0.0, "Vzz_axis": "along c (towards a neighbouring Cd)", "isotope": "139La", "quadrupole_coupling_size_MHz": 1.51, "highest_NQR_line_MHz": 0.323}, "La2": {"Vzz_1e21_V_per_m2": -0.38, "asymmetry": 0.0, "Vzz_axis": "along c (along its bonds to Cd and Tl)", "isotope": "139La", "quadrupole_coupling_size_MHz": 1.9, "highest_NQR_line_MHz": 0.407}, "Cd1": {"Vzz_1e21_V_per_m2": 0.56, "asymmetry": 0.0}, "Cd2": {"Vzz_1e21_V_per_m2": 0.3, "asymmetry": 0.0}, "Tl": {"Vzz_1e21_V_per_m2": -1.35, "asymmetry": 0.0}}}, "ground_state": {"method": "r²SCAN", "program": "dft", "energy_above_hull_meV_per_atom": 6, "magnetic_order": "ferromagnetic"}, "notes_on_the_results": {"notes": ["At La2, a coarser mesh of k-points changes the gradient by 9%.", "At Cd1, Cd2 and Tl, a coarser mesh of k-points may change the gradient by up to a quarter, or by 0.04 × 10²¹ V/m² where it is small.", "The remaining notes are on the crystal's structure and ground state.", "DFT often gives a metal weak moments that the real one lacks, so this one's may not be real."]}, "run_times": {"this_property": ["r²SCAN single point with electric field gradients, 2 runs (8 atoms, spin-polarised): 42 s (864 k-points) and 88 s (1,728 k-points) on 16 vCPUs (Intel Xeon)."]}}